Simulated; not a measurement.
{"formula": "Ti2NiPt2CuZn2", "space_group": "P-4m2", "property": "magnetic ground state among collinear orders", "method": {"name": "r²SCAN", "program": "dft", "known_error": "On metals of V to Ni other than oxides and halides in our tests, it told rightly whether a magnet has a net moment or is an antiferromagnet in 82 of 96, made strong magnets' net moments 14% too large on average, and gave moments to 13 of 22 that have no magnetic order. Its competing phases and elements may have used any of our builds. Put on one zero, their energies agreed within 0.13 meV per atom in nine of ten, but about one magnetic run in fifty ended in another state."}, "notes": ["The moments are spins alone, and a site's is that within a sphere whose radius is about 0.4 of its atom's shortest bond.", "The values with spin–orbit coupling rest on a further run, with no atom moved and the spins started along c. All the others leave it out.", "Plain r²SCAN's moments in the antiferromagnetic metals that we tested were about right where the measured ones are large, but 1 to 2 μB too high where those are about 2 μB or less. Plain r²SCAN also gives moments, small or large, to many metals that have no magnetic order."], "caution": "Some of these results are doubtful; see the notes after them.", "values": {"magnetic_order": "antiferromagnetic", "kind_of_order_is_decided_in_this_method": true, "net_moment_μB_per_formula_unit": 0.0, "site_moments_μB": {"Ni": [0.63, -0.63]}, "with_spin_orbit": {"sizes_of_spin_moments_μB": {"Ni": 0.63}}, "without_it_on_the_same_k_points": {"sizes_of_spin_moments_μB": {"Ni": 0.63}}, "list_of_orders": [{"order": "the ground state's order (spins opposed in half of the Ni–Ni pairs at 4.28 Å and all at 6.06 Å)", "energy_meV_per_magnetic_atom": -29}, {"order": "spins opposed in half of the Ni–Ni pairs at 4.28 Å and 2/3 at 6.06 Å (0.4 μB on Ni)", "energy_meV_per_magnetic_atom": -8.2}, {"order": "no moments", "energy_meV_per_magnetic_atom": 0}]}, "structure": {"cell": {"a": 4.269, "c": 6.112}, "sites": [["Ti", "2g", 0, 0.5, 0.2454], ["Ni", "1a", 0, 0, 0], ["Pt", "1b", 0.5, 0.5, 0], ["Pt", "1d", 0, 0, 0.5], ["Cu", "1c", 0.5, 0.5, 0.5], ["Zn", "2g", 0, 0.5, 0.7495]], "relaxed_in": "r²SCAN", "starting_structure": "a calculated one from the Open Quantum Materials Database"}, "ground_state": {"method": "r²SCAN", "program": "dft", "energy_above_hull_meV_per_atom": 40}, "notes_on_the_results": {"notes": ["By their coarse meshes of k-points, the list's energies can be several meV off.", "Spins are opposed in half of the Ni–Ni pairs at 4.27 Å and in all at 6.04 Å. The spins form alternating (101) layers, 3.5 Å apart. Only some starts reach its moments, and DFT often gives such a metal moments that the real one lacks, so this one's may not be real.", "This is the lowest state found from nine collinear starts. The list's distances and energies, per Ni, are from rougher runs with fewer k-points, on the structure relaxed from parallel spins. With the two compared states relaxed and with the full k-points, this state lies 30 meV per Ni below the state without moments."]}}